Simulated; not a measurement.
{"formula": "InGa3P4", "space_group": "P-43m", "property": "spin–orbit splittings at the band edges", "method": {"name": "r²SCAN with spin–orbit coupling", "program": "dft", "known_error": "In our tests on 11 semiconductors with no atom heavier than tellurium, r²SCAN's split-off energies were typically 5% under the measured ones (in Carrier and Wei, arXiv:cond-mat/0403409), while its gaps are usually too narrow, and its spin splittings have had only one test against measurement (Sakano et al., arXiv:1205.3005)."}, "notes": ["The bands, and so the gap, were made self-consistent with spin–orbit coupling, with no atom moved.", "The remaining notes are on the crystal's structure and ground state.", "The gap in r²SCAN is typically 20 to 30% too narrow, by our tests."], "values": {"r²SCAN_gap_without_the_coupling_eV": 1.6, "r²SCAN_gap_with_the_coupling_eV": 1.57, "valence_top_at": "Γ", "conduction_bottom_at": "Γ", "valence_split_off_energy_eV": 0.096, "valence_spin_splitting_meV": 0, "conduction_spin_splitting_meV": 0, "conduction_spin_splitting_coefficient_α_eV_Å": "under 0.05"}, "structure": {"cell": {"a": 5.566}, "sites": [["In", "1a", 0, 0, 0], ["Ga", "3c", 0, 0.5, 0.5], ["P", "4e", 0.2602, 0.2602, 0.2602]], "relaxed_in": "r²SCAN", "starting_structure": "an ordered model of a disordered alloy, made by putting other elements into a structure from the Materials Project or the Crystallography Open Database and relaxing it with the learned potential PET-OMat"}, "ground_state": {"method": "r²SCAN", "program": "dft", "energy_above_hull_meV_per_atom": 25, "magnetic_order": "none"}, "notes_on_the_results": {"notes": ["Without the coupling, the valence edge at Γ is a threefold level. With it, the edge there is fourfold, counting spins, and a twofold level lies 96 meV lower, which is the split-off energy.", "Without the coupling, the conduction edge isn't a threefold level that lies clear of the other bands, so it gets no split-off energy.", "Spins at the valence edge: the band's two branches lie within 1 meV of each other. At Γ the level is fourfold, or nearly, so no one linear coefficient describes it.", "Spins at the conduction edge: the band's two branches lie within 1 meV of each other. Near Γ they have no splitting that is linear in k, or one with a coefficient under 0.05 eV Å."]}, "run_times": {"this_property": ["r²SCAN+SOC single point with band energies (8 atoms, 54 k-points, with a search for the band edges over many further k-points): 19 s on 16 vCPUs (AMD EPYC)."]}}